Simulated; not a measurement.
{"formula": "Sc4Co3Pd", "space_group": "P4/mmm", "property": "orbital make-up of the electronic states", "method": {"name": "r²SCAN, with Löwdin's projections of the states", "program": "our DFT code", "known_error": "In our tests on 61 crystals, our DFT code and VASP agreed within 0.05 eV on a centre and 1 point on a share nine times in ten, but another choice of orbitals often changes a share by 10 to 60% of itself, and typically moves a centre by 0.1 eV, or by 0.3 for an early metal's d and 0.7 for a metal's p."}, "notes": ["Our DFT code projects the states on free atoms' orbitals, made orthogonal by Löwdin's method, and our own script averages over energy, so counts and shares are approximate.", "A shell's centre is the mean energy of the middle 80% of its filled states, over all its element's atoms, and its marks are the means around their 10% and 90% points. Its count includes its share of the bonds, so a formally empty shell has one too.", "Energies are from the Fermi level, and states are counted down to −12 eV, or −17 for Sc 3d. A shell may have gaps between its marks, so its centre is a mean and needn't be a level. Weight in a distant band can pull a mark far out, and the centre too.", "Densities of states are of both spins, and are converged to about 5%, except beside narrow peaks and in dips. Those at the Fermi level are averaged over about 0.1 eV, so beside a steep edge they take in its tail.", "The rest of the states lies in shells that aren't named, such as most elements' outer s, or in no orbital, as between the atoms. Most metals' empty p shells aren't projected on, so their neighbours' counts and shares take in part of that weight.", "The d shell of Sc is wide enough to take in part of the neighbours' states, so its weight in the filled states and at the Fermi level can be too high.", "The remaining notes are on the crystal's structure and ground state.", "r²SCAN puts the magnetic metals Cr, Fe and Co too low in energy beside many of their compounds, so one that has been made can seem unstable, most of all where that element is among its competing phases.", "r²SCAN can give a metal moments that are too large, or that the real one lacks, and can choose the wrong order."], "structure": {"cell": {"a": 4.508, "c": 6.39}, "sites": [["Sc", "4i", 0, 0.5, 0.2415], ["Co", "1a", 0, 0, 0], ["Co", "1b", 0, 0, 0.5], ["Co", "1c", 0.5, 0.5, 0], ["Pd", "1d", 0.5, 0.5, 0.5]], "relaxed_in": "r²SCAN", "starting_structure": "a calculated one from the Alexandria database"}, "values": {"filled_shells": {"Sc 3d": {"electrons_per_atom": 1.9, "centre_eV": -1.85, "lower_mark_eV": -3.9, "upper_mark_eV": -0.5}, "Co 3d": {"electrons_per_atom": 7.9, "centre_eV": -1.8, "lower_mark_eV": -3.0, "upper_mark_eV": -0.9}, "Pd 4d": {"electrons_per_atom": 9.2, "centre_eV": -3.85, "lower_mark_eV": -4.3, "upper_mark_eV": -2.7}}, "states_at_the_fermi_level_per_eV_per_atom": 0.36, "mean_states_per_eV_per_atom_in_ranges_from_the_fermi_level": {"−1.5 to 0 eV": 1.18, "−0.3 to 0 eV": 0.39, "0 to 0.3 eV": 0.33, "0 to 1.5 eV": 0.56}, "shares_at_the_fermi_level_percent": {"Sc 3d": 46, "Co 3d": 14, "Pd 4d": 2, "the rest": 37}, "states_at_the_fermi_level_per_eV_per_atom_of_its_element": {"Sc 3d": 0.33, "Co 3d": 0.14, "Pd 4d": 0.069}}, "ground_state": {"method": "r²SCAN", "program": "our DFT code", "energy_above_hull_meV_per_atom": 15, "magnetic_order": "ferromagnetic"}, "notes_on_the_results": {"notes": ["Within 1.5 eV of the Fermi level the density of states, per eV and atom and averaged over about 0.1 eV, is highest (1.83) at −0.95 eV. It stays above half of that from −2.93 to −0.63 eV, which reaches beyond those 1.5 eV. Within 1.5 eV of the Fermi level it is lowest (0.33) at +0.20 eV."]}, "run_times": {"this_property": ["Our DFT code, r²SCAN single point with density of states (8 atoms, 384 k-points, 2,475-point k-mesh for the density of states, spin-polarised): 43 s on 16 vCPUs (AMD EPYC)."]}}